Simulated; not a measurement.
{"formula": "La4ZnIn3", "space_group": "P4/mmm", "property": "Bader charges", "method": {"name": "r²SCAN, with Bader's analysis of the density", "program": "our DFT code", "known_error": "In our tests on over 100 crystals, our DFT code's and VASP's mean charges of an element differed by 0.01 e in the median, and by about 0.3 e at most, in perchlorates, where our DFT code's match a calculation with all the electrons."}, "notes": ["A Bader charge is not an oxidation state: in a salt it's usually smaller, and in an alloy it also counts how the atoms share the space.", "Our own script averages the atoms' charges, and gives any maximum of the density on a bond between two like atoms of a non-metal or metalloid to those atoms.", "Electrons between the atoms, as in an electride, count as an atom's unless the density has a maximum there."], "values": {"mean_charges_e": {"La": 1.18, "Zn": -1.13, "In": -1.19}, "mean_basin_volumes_Å3": {"La": 26.2, "Zn": 27.0, "In": 35.7}}, "structure": {"cell": {"a": 3.839, "c": 16.189}, "sites": [["La", "2g", 0, 0, 0.1095], ["La", "2g", 0, 0, 0.3698], ["Zn", "1c", 0.5, 0.5, 0], ["In", "1d", 0.5, 0.5, 0.5], ["In", "2h", 0.5, 0.5, 0.2378]], "relaxed_in": "r²SCAN", "starting_structure": "a calculated one from the Alexandria database"}, "ground_state": {"method": "r²SCAN", "program": "our DFT code", "energy_above_hull_meV_per_atom": 18, "magnetic_order": "none"}, "run_times": {"this_property": ["Our DFT code, r²SCAN single point with Bader charges (8 atoms, 507 k-points): 27 s on 4 vCPUs (AMD EPYC)."]}}